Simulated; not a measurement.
{"formula": "CsTaWO6", "space_group": "Imma", "property": "lattice thermal conductivity", "of": {"temperature_K": 300}, "method": {"name": "harmonic phonons by finite displacements in r²SCAN", "program": "Our DFT code for the forces and phonopy 4.13 for the interpolation, with our own scripts for the force constants and sums", "known_error": "In our tests of r²SCAN, 11 of 136 crystals with a measured structure had an imaginary mode, and in 7 crystals whose lowest mode was at 20i to 73i cm⁻¹, VASP's lay within 9 cm⁻¹ of it."}, "notes": ["The values leave out spin–orbit coupling.", "The remaining notes are on the crystal's structure and ground state.", "In a wide-gap oxide of Ti, V, Nb, Ta, Mo or W, the gap in r²SCAN is typically 0 to 15% below the measured edge of absorption, by our tests.", "With spin–orbit coupling a gap in r²SCAN is usually too narrow, so it needn't be nearer the real one than the gap without."], "caution": "Some of these results are doubtful; see the notes after them.", "structure": {"cell": {"a": 7.31, "b": 7.376, "c": 10.401}, "sites": [["Cs", "4e", 0, 0.25, 0.6276], ["Ta", "4a", 0, 0, 0], ["W", "4c", 0.25, 0.25, 0.25], ["O", "4e", 0, 0.25, 0.3075], ["O", "4e", 0, 0.25, 0.9366], ["O", "16j", 0.1895, 0.0686, 0.1275]], "relaxed_in": "r²SCAN", "starting_structure": "a calculated one from the Materials Project"}, "values": {"conductivity_W_per_m_K": null}, "ground_state": {"method": "r²SCAN", "program": "our DFT code", "energy_above_hull_meV_per_atom": 7, "magnetic_order": "none"}, "notes_on_the_results": {"notes": ["No conductivity was calculated, since the Boltzmann equation needs every phonon to be real.", "There are imaginary modes at 5 of the 5 wavevectors that were calculated. The lowest calculated mode is 152i cm⁻¹ at Γ. It has 50% of its kinetic energy on O and 46% on W, and moves the atoms mostly along a. O moves furthest. So the crystal would distort at 0 K, unless zero-point motion prevents it. Heat can make such a structure stable, which harmonic phonons can't show.", "The remaining notes are on the crystal's structure and ground state.", "The crystal lies 7 meV per atom above another structure of this formula, one from our own calculations in space group Ima2."]}, "run_times": {"this_property": ["Our DFT code, r²SCAN single point (18 atoms, 4×4×4 k-mesh): 26 s on 4 vCPUs (Intel Xeon).", "Our DFT code, r²SCAN single point, 77 runs: from 6 s (18 atoms, 4×4×4 k-mesh) to 54 s (36 atoms, 32 k-points) on 16 vCPUs, summing to 31 min.", "Our DFT code, r²SCAN DFPT permittivity and Born charges with their ground state (18 atoms, 45 k-points, further k-points of its own for the field's response): 17 s on 16 vCPUs (AMD EPYC).", "phonopy, phonon spectrum and thermal properties from given force constants (18 atoms): 5 s on 4 vCPUs (AMD EPYC).", "phonopy, phonon density of states from given force constants (18 atoms): 3 s on 4 vCPUs (AMD EPYC).", "Together these used 8.3 vCPU-hours."]}}